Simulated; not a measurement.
{"formula": "LiIn3Cl4", "space_group": "Pmn2_1", "property": "electric field gradients and quadrupole couplings", "method": {"name": "r²SCAN+rVV10", "program": "dft", "known_error": "In our tests on 74 crystals, 83 quadrupole couplings of various elements lay typically 10% from the measured ones, and within 25% four times in five, though small ones can be far off."}, "notes": ["The gradients are for atoms at rest. Vzz is the tensor's principal value of largest size. A coupling is the size of eQVzz/h, for the isotope's tabulated quadrupole moment Q (Stone, IAEA, INDC(NDS)-0833, 2021). A site's number counts its element's sites in the structure's order.", "Spin–orbit coupling is left out, which can move the gradients at and beside In. In our tests it moved some heavy elements' by next to nothing, and Bi's in Bi₂Se₃ by over half.", "The remaining notes are on the crystal's structure and ground state.", "The gap of a halide in r²SCAN+rVV10 is typically 25 to 35% too narrow, by our tests."], "caution": "The crystal's structure or ground state is in some doubt; see the notes after the results.", "structure": {"cell": {"a": 10.975, "b": 5.981, "c": 6.4}, "sites": [["Li", "2a", 0, 0.0498, 0], ["In", "2a", 0, 0.7152, 0.5135], ["In", "4b", 0.2341, 0.3462, 0.4634], ["Cl", "2a", 0, 0.1442, 0.3526], ["Cl", "2a", 0, 0.6508, 1.0725], ["Cl", "4b", 0.1845, 0.0742, 0.8184]], "relaxed_in": "r²SCAN+rVV10", "starting_structure": "a calculated one from the Alexandria database"}, "values": {"sites": {"Li": {"Vzz_1e21_V_per_m2": 0.067, "asymmetry": 0.01, "isotope": "7Li", "quadrupole_coupling_size_MHz": 0.065, "highest_NQR_line_MHz": 0.032}, "In1": {"Vzz_1e21_V_per_m2": -6.44, "asymmetry": 0.32, "isotope": "115In", "quadrupole_coupling_size_MHz": 120, "highest_NQR_line_MHz": 19.9}, "In2": {"Vzz_1e21_V_per_m2": -5.66, "asymmetry": 0.39, "isotope": "115In", "quadrupole_coupling_size_MHz": 106, "highest_NQR_line_MHz": 17.4}, "Cl1": {"Vzz_1e21_V_per_m2": -2.86, "asymmetry": 0.32, "Vzz_axis": "towards a neighbouring Li", "isotope": "35Cl", "quadrupole_coupling_size_MHz": 5.66, "highest_NQR_line_MHz": 2.88}, "Cl2": {"Vzz_1e21_V_per_m2": -4.73, "asymmetry": 0.36, "Vzz_axis": "along b (towards a neighbouring Li)", "isotope": "35Cl", "quadrupole_coupling_size_MHz": 9.34, "highest_NQR_line_MHz": 4.77}, "Cl3": {"Vzz_1e21_V_per_m2": 6.37, "asymmetry": 0.58, "Vzz_axis": "at 70° to its shortest bond (to Li)", "isotope": "35Cl", "quadrupole_coupling_size_MHz": 12.6, "highest_NQR_line_MHz": 6.64}}}, "ground_state": {"method": "r²SCAN+rVV10", "program": "dft", "energy_above_hull_meV_per_atom": 41, "magnetic_order": "none"}, "notes_on_the_results": {"notes": ["By Löwdin's projections, Cl1's p orbital along the axis of Vzz holds 1.89 electrons, and the two across it 1.79 each on average; Cl2's p orbital along the axis of Vzz holds 1.92 electrons, and the two across it 1.79 each on average; Cl3's p orbital along the axis of Vzz holds 1.74 electrons, and the two across it 1.89 each on average. These counts move charge from anions to cations, so they compare only between sites with like neighbours, and to about 0.03 electron. In our tests an imbalance of under 0.2 electron followed the gradient poorly.", "The remaining notes are on the crystal's structure and ground state.", "The crystal's relaxation moved far from the starting structure."]}, "run_times": {"this_property": ["r²SCAN+rVV10 single point with electric field gradients (16 atoms, 100 k-points): 18 s on 16 vCPUs (Intel Xeon).", "r²SCAN+rVV10 single point (16 atoms, 100 k-points): 26 s on 16 vCPUs (Intel Xeon).", "Together these used 12 vCPU-minutes."]}}